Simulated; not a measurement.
{"formula": "Ag3Cu3P2S8", "space_group": "P1", "property": "spontaneous polarisation and its reversal", "method": {"name": "r²SCAN, with a search for a non-polar structure from which the Berry phase could be followed, at 0 K", "program": "The DFT code, with our own scripts for that search", "known_error": "The error of these figures isn't known, since our tests against measurement counted no such run."}, "notes": ["Of six far references that were found, DFT was given only the one that a learned potential, PET-OMat, chose after relaxing each itself. No value here is the potential's.", "The search can miss a real ferroelectric, as in our tests it did NaNO₂, which reverses by turning its groups.", "The remaining notes are on the crystal's structure and ground state.", "r²SCAN puts Cu's and Ag's filled d levels too high, so such a compound's gap is typically 0.6 to 1.1 eV too narrow, and can close."], "caution": "Some of these results are doubtful; see the notes after them.", "values": {"spontaneous_polarisation_μC_per_cm2": null, "switching_barrier_upper_bound_meV_per_atom": null, "polar_well_depth_upper_bound_meV_per_atom": null, "ideal_switching_field_upper_bound_MV_per_cm": null}, "structure": {"cell": {"a": 6.261, "b": 6.365, "c": 7.705, "alpha": 89.59, "beta": 89.63, "gamma": 89.48}, "sites": [["Ag", "1a", 0, 0, 0], ["Ag", "1a", 0.0079, 0.474, 0.7398], ["Ag", "1a", 0.4834, 0.2983, 0.4914], ["Cu", "1a", 0.0023, 0.4863, 0.2464], ["Cu", "1a", 0.4877, 0.8577, 0.7512], ["Cu", "1a", 0.494, 0.8416, 0.2468], ["P", "1a", 0.4944, 0.3482, 0.0019], ["P", "1a", 0.9805, 0.974, 0.4919], ["S", "1a", 0.313, 0.9351, 0.4967], ["S", "1a", 0.3624, 0.5026, 0.2161], ["S", "1a", 0.4001, 0.0326, 1.0012], ["S", "1a", 0.4005, 0.5022, 0.7772], ["S", "1a", 0.821, 0.363, 0.0141], ["S", "1a", 0.8521, 0.8471, 0.7159], ["S", "1a", 0.859, 0.8161, 0.278], ["S", "1a", 0.8894, 0.2846, 0.4752]], "relaxed_in": "r²SCAN", "starting_structure": "a calculated one from the Materials Project"}, "ground_state": {"method": "r²SCAN", "program": "dft", "energy_above_hull_meV_per_atom": 6, "magnetic_order": "none"}, "notes_on_the_results": {"notes": ["This run failed a check, so its figures are only in these notes, as calculated, and aren't given as values. The non-polar structure that was found is so distant that, without a firm path to it, it says little of the polar well.", "No firm polarisation or barrier is given. The reference is a non-polar structure halfway to the reversed crystal, but on the way to it the gap closes, or falls under 0.15 eV, in r²SCAN (whose gaps are usually too narrow). Followed across the little gap that is left, its path gives a polarisation of 50.3 μC/cm² along [1 0.01 0] and a barrier of at most 289 meV per atom, which are too unsure to be given as values. Each atom is taken straight to a nearby place of its kind in the reversed copy, so routes on which a group turns far, and most on which layers slide, aren't tried.", "Relaxed with its symmetry held, the reference has space group P-1, and came out 86.6 meV per atom above the crystal.", "With its own axes and origin, it has a = 6.236 Å, b = 6.278 Å, c = 8.573 Å, alpha = 94.43°, beta = 91.6° and gamma = 91.65°, with Ag at 1a (0, 0, 0), Ag at 2i (0.1254, 0.6007, 0.6394), Cu at 1d (0.5, 0, 0), Cu at 2i (0.286, 0.2044, 0.4681), P at 2i (0.3526, 0.6673, 0.2526), S at 2i (0.2045, 0.8461, 0.4274), S at 2i (0.2547, 0.3479, 0.2453), S at 2i (0.272, 0.7415, 0.0245) and S at 2i (0.3195, 0.2795, 0.7275).", "The search found only far references, which take a large shear, or a shift of over 1.2 Å for some atom or 0.56 Å as a root mean square. A real crystal may well not switch by so long a route."]}, "run_times": {"this_property": ["The learned potential PET-OMat, screening of polarisation-switching paths (16 atoms, 6 paths): 40 s on 4 vCPUs (AMD EPYC).", "r²SCAN relaxation, 2 runs (16 atoms): 10 s (32 k-points, 2 steps) and 38 s (36 k-points, 20 steps) on 16 vCPUs (AMD EPYC).", "r²SCAN single point (16 atoms, 120 k-points): 16 s on 16 vCPUs (AMD EPYC).", "r²SCAN single point with band energies, 2 runs (16 atoms, 32 k-points): 12 s (bands at 69 k-points) and 18 s (bands at 135 k-points) on 16 vCPUs (AMD EPYC).", "r²SCAN single point with band energies (16 atoms, 32 k-points, bands at 15 k-points): 13 s on 4 vCPUs (AMD EPYC).", "r²SCAN single point with Berry-phase polarisation, 11 runs (16 atoms, 100 k-points): 62 to 89 s each on 16 vCPUs (AMD EPYC), summing to 13 min.", "Together these used 4.1 vCPU-hours."]}}